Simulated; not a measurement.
{"material": "amorphous Ca₂La₂O₅ on GaN", "family": "amorphous insulators on GaN and silicon carbide", "design": {"channel": "GaN", "host": "La", "guest": "Ca", "share": 0.5, "nitrogen": 0}, "what": "one periodic stack of amorphous Ca₂La₂O₅ and GaN(0001), with two interfaces", "formula": "Ca24Ga120La24H18N120O69", "method": "Quenched from the melt with the learned potential PET-MAD, and partly relaxed in r²SCAN with the channel's inner planes held. The barriers use this stack's line-up, HSE06 edges for the channel, and dielectric-dependent PBE0 edges for the vibrating glass. The channel is two mirrored halves, whose backs are capped with hydrogen and face each other across a gap.", "check_against_measurements": {"summary": "Barriers for holes were compared with 18 photoemission values from three groups, mostly of simple oxides on GaN. A change of insulator within one group's values was 0.63 eV off, against 1.03 eV for predicting no change, but among the metal oxides alone it was hardly better than predicting no change. Barriers for electrons failed the same check (1.6 eV off, no better than no change), and oxynitrides, the interface's own dipole and the other properties are unchecked.", "properties": {"barrier for holes": {"bar": "missed, with an error in a change of 0.63 eV, where 0.5 was allowed and predicting no change gives 1.03", "least_change_taken_as_resolved": "0.65 eV"}}, "failed": {"barrier for electrons": "an error in a change of 1.63 eV, against a bar of 0.50 and 1.60 for predicting no change"}}, "known_limit": "Against 12 measured cases on GaN and SiC, ten of this method's conduction edges were within about 0.8 eV, as often high as low. MgO's was about 3 eV too low, and that of an oxide of Al and Ti 1.5 eV too high. So a change in the barrier for electrons between insulators was no better than predicting none.", "caveats": ["By our own rule, a cell is partly crystallised if its cations' strongest Bragg peak is over half a perfect crystal's. Glassy ones have 0.15 to 0.4 of it, and some lie between.", "The hybrid's gaps of these glasses can miss those of real films by about 2 eV either way. Silica's is 9.9 eV against a measured 8.9 (Afanas'ev and Stesmans, 2000), and MgO's barriers on GaN are 2.3 eV for holes and 0.1 for electrons, against a measured 1.2 and 2.8 (Supardan and colleagues, 2019)."], "against_photoemission": "This very pair wasn't compared. In the check's La₂O₃ on GaN, the barrier for holes is 0.97 eV below one group's measured value. This design may miss by another amount.", "quench_ps": 13.8, "partly_crystallised": false, "strongest_bragg_peak_of_the_cations": 0.449, "barriers_ev": {"electrons": 1.082, "holes": 0.82}, "r2scan_gap_at_one_k_point_ev": 2.187, "largest_force_left_ev_angstrom": 0.399, "structure_from_learned_potential": {"lattice_angstrom": [[9.567, 5.524, 0.0], [-9.567, 5.524, 0.0], [0.0, 0.0, 51.068]], "sites_fractional": [["Ga", 0.0029, 0.4966, 0.551], ["Ga", 0.1565, 0.8274, 0.5514], ["Ga", 0.0014, 0.0131, 0.5526], ["Ga", 0.171, 0.3374, 0.5408], ["Ga", 0.3344, 0.6808, 0.5509], ["Ga", 0.3316, 0.1585, 0.5521], ["Ga", 0.4925, 0.494, 0.5503], ["Ga", 0.6683, 0.8278, 0.5499], ["Ga", 0.519, 0.0126, 0.5502], ["Ga", 0.6642, 0.3415, 0.55], ["Ga", 0.8337, 0.6694, 0.54], ["Ga", 0.8332, 0.1667, 0.5483], ["N", 0.1629, 0.6663, 0.5373], ["N", 0.333, 0.993, 0.5388], ["N", 0.1714, 0.1684, 0.5369], ["N", 0.3346, 0.5108, 0.5367], ["N", 0.5065, 0.838, 0.5373], ["N", 0.492, 0.328, 0.5372], ["N", 0.6598, 0.6573, 0.5357], ["N", 0.8325, 0.9972, 0.5368], ["N", 0.6746, 0.1813, 0.5357], ["N", 0.8389, 0.5029, 0.5367], ["N", 0.9994, 0.843, 0.5373], ["N", 0.0021, 0.3339, 0.5353], ["Ga", 0.1663, 0.6666, 0.4992], ["Ga", 0.334, 0.999, 0.4999], ["Ga", 0.1676, 0.1643, 0.4981], ["Ga", 0.336, 0.5042, 0.4979], ["Ga", 0.5009, 0.8345, 0.4991], ["Ga", 0.4986, 0.3319, 0.4991], ["Ga", 0.6633, 0.6658, 0.4974], ["Ga", 0.8334, 0.9993, 0.499], ["Ga", 0.667, 0.168, 0.4983], ["Ga", 0.8338, 0.497, 0.4979], ["Ga", 0.0035, 0.8378, 0.4981], ["Ga", 0.998, 0.3333, 0.4973], ["N", 0.0, 0.5, 0.486], ["N", 0.1667, 0.8333, 0.486], ["N", 0.0, 0.0, 0.486], ["N", 0.1667, 0.3333, 0.486], ["N", 0.3333, 0.6667, 0.486], ["N", 0.3333, 0.1667, 0.486], ["N", 0.5, 0.5, 0.486], ["N", 0.6667, 0.8333, 0.486], ["N", 0.5, 0.0, 0.486], ["N", 0.6667, 0.3333, 0.486], ["N", 0.8333, 0.6667, 0.486], ["N", 0.8333, 0.1667, 0.486], ["Ga", 0.0, 0.5, 0.4477], ["Ga", 0.1667, 0.8333, 0.4477], ["Ga", 0.0, 0.0, 0.4477], ["Ga", 0.1667, 0.3333, 0.4477], ["Ga", 0.3333, 0.6667, 0.4477], ["Ga", 0.3333, 0.1667, 0.4477], ["Ga", 0.5, 0.5, 0.4477], ["Ga", 0.6667, 0.8333, 0.4477], ["Ga", 0.5, 0.0, 0.4477], ["Ga", 0.6667, 0.3333, 0.4477], ["Ga", 0.8333, 0.6667, 0.4477], ["Ga", 0.8333, 0.1667, 0.4477], ["N", 0.1667, 0.6667, 0.4352], ["N", 0.3333, 1.0, 0.4352], ["N", 0.1667, 0.1667, 0.4352], ["N", 0.3333, 0.5, 0.4352], ["N", 0.5, 0.8333, 0.4352], ["N", 0.5, 0.3333, 0.4352], ["N", 0.6667, 0.6667, 0.4352], ["N", 0.8333, 1.0, 0.4352], ["N", 0.6667, 0.1667, 0.4352], ["N", 0.8333, 0.5, 0.4352], ["N", 0.0, 0.8333, 0.4352], ["N", 1.0, 0.3333, 0.4352], ["Ga", 0.1667, 0.6667, 0.3968], ["Ga", 0.3333, 1.0, 0.3968], ["Ga", 0.1667, 0.1667, 0.3968], ["Ga", 0.3333, 0.5, 0.3968], ["Ga", 0.5, 0.8333, 0.3968], ["Ga", 0.5, 0.3333, 0.3968], ["Ga", 0.6667, 0.6667, 0.3968], ["Ga", 0.8333, 1.0, 0.3968], ["Ga", 0.6667, 0.1667, 0.3968], ["Ga", 0.8333, 0.5, 0.3968], ["Ga", 0.0, 0.8333, 0.3968], ["Ga", 1.0, 0.3333, 0.3968], ["N", 0.0, 0.5, 0.3843], ["N", 0.1667, 0.8333, 0.3843], ["N", 0.0, 0.0, 0.3843], ["N", 0.1667, 0.3333, 0.3843], ["N", 0.3333, 0.6667, 0.3843], ["N", 0.3333, 0.1667, 0.3843], ["N", 0.5, 0.5, 0.3843], ["N", 0.6667, 0.8333, 0.3843], ["N", 0.5, 0.0, 0.3843], ["N", 0.6667, 0.3333, 0.3843], ["N", 0.8333, 0.6667, 0.3843], ["N", 0.8333, 0.1667, 0.3843], ["Ga", 0.0, 0.5, 0.346], ["Ga", 0.1667, 0.8333, 0.346], ["Ga", 0.0, 0.0, 0.346], ["Ga", 0.1667, 0.3333, 0.346], ["Ga", 0.3333, 0.6667, 0.346], ["Ga", 0.3333, 0.1667, 0.346], ["Ga", 0.5, 0.5, 0.346], ["Ga", 0.6667, 0.8333, 0.346], ["Ga", 0.5, 0.0, 0.346], ["Ga", 0.6667, 0.3333, 0.346], ["Ga", 0.8333, 0.6667, 0.346], ["Ga", 0.8333, 0.1667, 0.346], ["N", 0.1667, 0.6667, 0.3335], ["N", 0.3333, 1.0, 0.3335], ["N", 0.1667, 0.1667, 0.3335], ["N", 0.3333, 0.5, 0.3335], ["N", 0.5, 0.8333, 0.3335], ["N", 0.5, 0.3333, 0.3335], ["N", 0.6667, 0.6667, 0.3335], ["N", 0.8333, 1.0, 0.3335], ["N", 0.6667, 0.1667, 0.3335], ["N", 0.8333, 0.5, 0.3335], ["N", 0.0, 0.8333, 0.3335], ["N", 1.0, 0.3333, 0.3335], ["H", 0.3333, 1.0, 0.3135], ["H", 0.1667, 0.1667, 0.3135], ["H", 0.3333, 0.5, 0.3135], ["H", 0.5, 0.8333, 0.3135], ["H", 0.6667, 0.6667, 0.3135], ["H", 0.6667, 0.1667, 0.3135], ["H", 0.8333, 0.5, 0.3135], ["H", 0.0, 0.8333, 0.3135], ["H", 1.0, 0.3333, 0.3135], ["Ga", 0.994, 0.5008, 0.9987], ["Ga", 0.1729, 0.8429, 0.9995], ["Ga", 0.9949, 0.9957, 0.0068], ["Ga", 0.1724, 0.3344, 0.999], ["Ga", 0.3242, 0.6592, 0.9991], ["Ga", 0.3341, 0.1681, 0.0087], ["Ga", 0.5039, 0.5036, 0.9977], ["Ga", 0.6587, 0.8253, 0.9978], ["Ga", 0.5042, 0.9933, 0.0008], ["Ga", 0.6571, 0.3227, 0.9991], ["Ga", 0.83, 0.6654, 0.9977], ["Ga", 0.8393, 0.1737, 0.0003], ["N", 0.1612, 0.67, 0.0119], ["N", 0.3399, 0.0032, 0.0135], ["N", 0.1633, 0.1632, 0.0136], ["N", 0.3362, 0.4989, 0.0122], ["N", 0.4947, 0.8237, 0.0129], ["N", 0.499, 0.3362, 0.0133], ["N", 0.6683, 0.6676, 0.0121], ["N", 0.8284, 0.9975, 0.0119], ["N", 0.6676, 0.1633, 0.013], ["N", 0.824, 0.4952, 0.0114], ["N", 0.0003, 0.8313, 0.0125], ["N", 0.0078, 0.3403, 0.0123], ["Ga", 0.166, 0.6663, 0.0502], ["Ga", 0.3343, 0.9978, 0.052], ["Ga", 0.1656, 0.168, 0.0527], ["Ga", 0.3347, 0.5006, 0.0502], ["Ga", 0.4993, 0.831, 0.0507], ["Ga", 0.5033, 0.3373, 0.0517], ["Ga", 0.6671, 0.667, 0.0501], ["Ga", 0.8297, 0.9992, 0.0511], ["Ga", 0.6667, 0.1667, 0.0509], ["Ga", 0.8324, 0.4996, 0.0499], ["Ga", 0.9996, 0.8304, 0.0513], ["Ga", 0.0015, 0.3353, 0.0504], ["N", 0.0, 0.5, 0.0634], ["N", 0.1667, 0.8333, 0.0634], ["N", 0.0, 0.0, 0.0634], ["N", 0.1667, 0.3333, 0.0634], ["N", 0.3333, 0.6667, 0.0634], ["N", 0.3333, 0.1667, 0.0634], ["N", 0.5, 0.5, 0.0634], ["N", 0.6667, 0.8333, 0.0634], ["N", 0.5, 0.0, 0.0634], ["N", 0.6667, 0.3333, 0.0634], ["N", 0.8333, 0.6667, 0.0634], ["N", 0.8333, 0.1667, 0.0634], ["Ga", 0.0, 0.5, 0.1017], ["Ga", 0.1667, 0.8333, 0.1017], ["Ga", 0.0, 0.0, 0.1017], ["Ga", 0.1667, 0.3333, 0.1017], ["Ga", 0.3333, 0.6667, 0.1017], ["Ga", 0.3333, 0.1667, 0.1017], ["Ga", 0.5, 0.5, 0.1017], ["Ga", 0.6667, 0.8333, 0.1017], ["Ga", 0.5, 0.0, 0.1017], ["Ga", 0.6667, 0.3333, 0.1017], ["Ga", 0.8333, 0.6667, 0.1017], ["Ga", 0.8333, 0.1667, 0.1017], ["N", 0.1667, 0.6667, 0.1143], ["N", 0.3333, 1.0, 0.1143], ["N", 0.1667, 0.1667, 0.1143], ["N", 0.3333, 0.5, 0.1143], ["N", 0.5, 0.8333, 0.1143], ["N", 0.5, 0.3333, 0.1143], ["N", 0.6667, 0.6667, 0.1143], ["N", 0.8333, 1.0, 0.1143], ["N", 0.6667, 0.1667, 0.1143], ["N", 0.8333, 0.5, 0.1143], ["N", 0.0, 0.8333, 0.1143], ["N", 1.0, 0.3333, 0.1143], ["Ga", 0.1667, 0.6667, 0.1526], ["Ga", 0.3333, 1.0, 0.1526], ["Ga", 0.1667, 0.1667, 0.1526], ["Ga", 0.3333, 0.5, 0.1526], ["Ga", 0.5, 0.8333, 0.1526], ["Ga", 0.5, 0.3333, 0.1526], ["Ga", 0.6667, 0.6667, 0.1526], ["Ga", 0.8333, 1.0, 0.1526], ["Ga", 0.6667, 0.1667, 0.1526], ["Ga", 0.8333, 0.5, 0.1526], ["Ga", 0.0, 0.8333, 0.1526], ["Ga", 1.0, 0.3333, 0.1526], ["N", 0.0, 0.5, 0.1651], ["N", 0.1667, 0.8333, 0.1651], ["N", 0.0, 0.0, 0.1651], ["N", 0.1667, 0.3333, 0.1651], ["N", 0.3333, 0.6667, 0.1651], ["N", 0.3333, 0.1667, 0.1651], ["N", 0.5, 0.5, 0.1651], ["N", 0.6667, 0.8333, 0.1651], ["N", 0.5, 0.0, 0.1651], ["N", 0.6667, 0.3333, 0.1651], ["N", 0.8333, 0.6667, 0.1651], ["N", 0.8333, 0.1667, 0.1651], ["Ga", 0.0, 0.5, 0.2034], ["Ga", 0.1667, 0.8333, 0.2034], ["Ga", 0.0, 0.0, 0.2034], ["Ga", 0.1667, 0.3333, 0.2034], ["Ga", 0.3333, 0.6667, 0.2034], ["Ga", 0.3333, 0.1667, 0.2034], ["Ga", 0.5, 0.5, 0.2034], ["Ga", 0.6667, 0.8333, 0.2034], ["Ga", 0.5, 0.0, 0.2034], ["Ga", 0.6667, 0.3333, 0.2034], ["Ga", 0.8333, 0.6667, 0.2034], ["Ga", 0.8333, 0.1667, 0.2034], ["N", 0.1667, 0.6667, 0.216], ["N", 0.3333, 1.0, 0.216], ["N", 0.1667, 0.1667, 0.216], ["N", 0.3333, 0.5, 0.216], ["N", 0.5, 0.8333, 0.216], ["N", 0.5, 0.3333, 0.216], ["N", 0.6667, 0.6667, 0.216], ["N", 0.8333, 1.0, 0.216], ["N", 0.6667, 0.1667, 0.216], ["N", 0.8333, 0.5, 0.216], ["N", 0.0, 0.8333, 0.216], ["N", 1.0, 0.3333, 0.216], ["H", 0.3333, 1.0, 0.2359], ["H", 0.1667, 0.1667, 0.2359], ["H", 0.3333, 0.5, 0.2359], ["H", 0.5, 0.8333, 0.2359], ["H", 0.6667, 0.6667, 0.2359], ["H", 0.6667, 0.1667, 0.2359], ["H", 0.8333, 0.5, 0.2359], ["H", 0.0, 0.8333, 0.2359], ["H", 1.0, 0.3333, 0.2359], ["Ca", 0.0572, 0.2913, 0.604], ["La", 0.9189, 0.7541, 0.7822], ["La", 0.7583, 0.5039, 0.8733], ["O", 0.77, 0.6388, 0.6931], ["Ca", 0.6754, 0.0549, 0.7795], ["O", 0.3818, 0.3213, 0.6608], ["La", 0.2714, 0.385, 0.7543], ["Ca", 0.978, 0.0935, 0.8198], ["Ca", 0.7351, 0.8374, 0.8428], ["La", 0.2854, 0.4937, 0.6747], ["O", 0.8605, 0.6172, 0.9109], ["O", 0.1428, 0.942, 0.6994], ["O", 0.0287, 0.0612, 0.5873], ["O", 0.1417, 0.5929, 0.6655], ["O", 0.5438, 0.3264, 0.7095], ["O", 0.0445, 0.3185, 0.8152], ["La", 0.2494, 0.821, 0.6828], ["O", 0.9607, 0.4999, 0.8458], ["O", 0.374, 0.317, 0.7928], ["O", 0.1939, 0.6688, 0.9101], ["O", 0.491, 0.9605, 0.9655], ["O", 0.4471, 0.4734, 0.5848], ["O", 0.1473, 0.5052, 0.7715], ["O", 0.8935, 0.8398, 0.6287], ["La", 0.2929, 0.1825, 0.6994], ["O", 0.5008, 0.9821, 0.6953], ["Ca", 0.9123, 0.1742, 0.7101], ["O", 0.2866, 0.5372, 0.8474], ["La", 0.6108, 0.4143, 0.8043], ["O", 0.1566, 0.8073, 0.7776], ["O", 0.818, 0.9694, 0.9137], ["O", 0.6673, 0.3953, 0.5844], ["O", 0.852, 0.6938, 0.9624], ["La", 0.4602, 0.3164, 0.6145], ["Ca", 0.6199, 0.747, 0.7783], ["O", 0.8568, 0.0806, 0.858], ["Ca", 0.2758, 0.3344, 0.8307], ["O", 0.1916, 0.3079, 0.9644], ["La", 0.6464, 0.4329, 0.6689], ["O", 0.4701, 0.6132, 0.9138], ["La", 0.4319, 0.1915, 0.8755], ["Ca", 0.7547, 0.4076, 0.9365], ["O", 0.5961, 0.2342, 0.6385], ["Ca", 0.7586, 0.2758, 0.6039], ["O", 0.8825, 0.2106, 0.6358], ["O", 0.5266, 0.0319, 0.9129], ["O", 0.75, 0.9447, 0.8048], ["Ca", 0.6249, 0.1822, 0.7192], ["O", 0.8606, 0.1929, 0.9654], ["O", 0.307, 0.6907, 0.713], ["Ca", 0.733, 0.1303, 0.8896], ["Ca", 0.7256, 0.7759, 0.6611], ["Ca", 0.6632, 0.5424, 0.7327], ["O", 0.5969, 0.2684, 0.9651], ["Ca", 0.9149, 0.8498, 0.7105], ["O", 0.1646, 0.3057, 0.7088], ["Ca", 0.7034, 0.0257, 0.9446], ["O", 0.3196, 0.1257, 0.5882], ["O", 0.6241, 0.5624, 0.6326], ["O", 0.199, 0.8988, 0.9647], ["O", 0.6232, 0.8763, 0.6356], ["O", 0.2521, 0.874, 0.6379], ["Ca", 0.9357, 0.4002, 0.6602], ["O", 0.3384, 0.7222, 0.5863], ["Ca", 0.8226, 0.2576, 0.8347], ["Ca", 0.0364, 0.3565, 0.9446], ["O", 0.5031, 0.6621, 0.6789], ["O", 0.272, 0.1342, 0.9112], ["La", 0.0452, 0.0978, 0.8915], ["O", 0.6989, 0.6818, 0.8737], ["La", 0.0493, 0.705, 0.9402], ["O", 0.169, 0.1366, 0.8529], ["O", 0.4909, 0.3862, 0.8479], ["O", 0.4818, 0.5675, 0.7486], ["La", 0.5489, 0.8049, 0.7151], ["O", 0.877, 0.5203, 0.6332], ["O", 0.6465, 0.8197, 0.9619], ["O", 0.713, 0.6571, 0.8105], ["O", 0.5275, 0.5029, 0.9626], ["O", 0.2757, 0.6232, 0.9644], ["O", 0.7041, 0.2572, 0.7986], ["La", 0.094, 0.4833, 0.8841], ["La", 0.133, 0.6325, 0.6185], ["La", 0.363, 0.3812, 0.9326], ["O", 0.858, 0.1723, 0.5827], ["La", 0.2674, 0.0603, 0.7803], ["O", 0.0597, 0.9994, 0.7915], ["Ca", 0.3667, 0.944, 0.6], ["O", 0.5069, 0.8601, 0.7606], ["O", 0.8844, 0.3464, 0.9077], ["Ca", 0.1134, 0.9634, 0.6148], ["La", 0.1428, 0.5514, 0.8163], ["O", 0.9643, 0.4985, 0.9628], ["O", 0.5693, 0.0595, 0.5843], ["O", 0.5613, 0.3749, 0.9043], ["O", 0.2718, 0.1732, 0.7449], ["Ca", 0.4716, 0.55, 0.8727], ["Ca", 0.8114, 0.9821, 0.6074], ["La", 0.7185, 0.7225, 0.9277], ["La", 0.6523, 0.0705, 0.6576], ["O", 0.7865, 0.2593, 0.689], ["Ca", 0.2717, 0.7236, 0.7543], ["O", 0.6591, 0.2469, 0.8625], ["La", 0.8122, 0.6392, 0.6053], ["O", 0.1121, 0.8015, 0.5868], ["O", 0.7953, 0.7769, 0.7491], ["O", 0.1515, 0.3318, 0.9049], ["O", 0.79, 0.9507, 0.6951], ["O", 0.0028, 0.4655, 0.5861], ["O", 0.7815, 0.5106, 0.7679], ["Ca", 0.8871, 0.3812, 0.7686], ["O", 0.6819, 0.7848, 0.584], ["La", 0.4806, 0.6624, 0.6125], ["La", 0.4087, 0.087, 0.9438], ["La", 0.4067, 0.7605, 0.9333], ["O", 0.7969, 0.1891, 0.7453], ["O", 0.2399, 0.486, 0.6273]]}, "structure_after_r2scan": {"lattice_angstrom": [[9.567, 5.524, 0.0], [-9.567, 5.524, 0.0], [0.0, 0.0, 51.068]], "sites_fractional": [["Ga", 0.0061, 0.4965, 0.5506], ["Ga", 0.156, 0.8269, 0.5512], ["Ga", 0.0008, 0.0121, 0.5526], ["Ga", 0.1709, 0.3376, 0.5419], ["Ga", 0.3349, 0.6806, 0.5509], ["Ga", 0.3314, 0.1586, 0.5522], ["Ga", 0.4924, 0.4939, 0.5505], ["Ga", 0.668, 0.8284, 0.55], ["Ga", 0.5205, 0.014, 0.5507], ["Ga", 0.6642, 0.3409, 0.5499], ["Ga", 0.8343, 0.6686, 0.5401], ["Ga", 0.835, 0.1679, 0.5495], ["N", 0.1641, 0.6672, 0.537], ["N", 0.3336, 0.9934, 0.539], ["N", 0.1712, 0.1685, 0.5371], ["N", 0.3346, 0.5106, 0.5368], ["N", 0.5071, 0.8393, 0.5373], ["N", 0.4924, 0.3282, 0.5371], ["N", 0.6607, 0.6579, 0.5359], ["N", 0.8324, 0.9982, 0.5371], ["N", 0.6762, 0.1813, 0.536], ["N", 0.84, 0.5024, 0.5368], ["N", 0.9992, 0.8424, 0.5371], ["N", 0.0019, 0.3324, 0.5352], ["Ga", 0.1666, 0.6668, 0.4992], ["Ga", 0.3342, 0.999, 0.5002], ["Ga", 0.1677, 0.1648, 0.4985], ["Ga", 0.3354, 0.5039, 0.4982], ["Ga", 0.5011, 0.8349, 0.4993], ["Ga", 0.4983, 0.3318, 0.4992], ["Ga", 0.6632, 0.6658, 0.4977], ["Ga", 0.8334, 0.9997, 0.4993], ["Ga", 0.6675, 0.168, 0.4986], ["Ga", 0.8341, 0.497, 0.4981], ["Ga", 0.0034, 0.8379, 0.4982], ["Ga", 0.9982, 0.3328, 0.4976], ["N", 0.0, 0.5, 0.486], ["N", 0.1667, 0.8333, 0.486], ["N", 0.0, 0.0, 0.486], ["N", 0.1667, 0.3333, 0.486], ["N", 0.3333, 0.6667, 0.486], ["N", 0.3333, 0.1667, 0.486], ["N", 0.5, 0.5, 0.486], ["N", 0.6667, 0.8333, 0.486], ["N", 0.5, 0.0, 0.486], ["N", 0.6667, 0.3333, 0.486], ["N", 0.8333, 0.6667, 0.486], ["N", 0.8333, 0.1667, 0.486], ["Ga", 0.0, 0.5, 0.4477], ["Ga", 0.1667, 0.8333, 0.4477], ["Ga", 0.0, 0.0, 0.4477], ["Ga", 0.1667, 0.3333, 0.4477], ["Ga", 0.3333, 0.6667, 0.4477], ["Ga", 0.3333, 0.1667, 0.4477], ["Ga", 0.5, 0.5, 0.4477], ["Ga", 0.6667, 0.8333, 0.4477], ["Ga", 0.5, 0.0, 0.4477], ["Ga", 0.6667, 0.3333, 0.4477], ["Ga", 0.8333, 0.6667, 0.4477], ["Ga", 0.8333, 0.1667, 0.4477], ["N", 0.1667, 0.6667, 0.4352], ["N", 0.3333, 1.0, 0.4352], ["N", 0.1667, 0.1667, 0.4352], ["N", 0.3333, 0.5, 0.4352], ["N", 0.5, 0.8333, 0.4352], ["N", 0.5, 0.3333, 0.4352], ["N", 0.6667, 0.6667, 0.4352], ["N", 0.8333, 1.0, 0.4352], ["N", 0.6667, 0.1667, 0.4352], ["N", 0.8333, 0.5, 0.4352], ["N", 0.0, 0.8333, 0.4352], ["N", 1.0, 0.3333, 0.4352], ["Ga", 0.1667, 0.6667, 0.3968], ["Ga", 0.3333, 1.0, 0.3968], ["Ga", 0.1667, 0.1667, 0.3968], ["Ga", 0.3333, 0.5, 0.3968], ["Ga", 0.5, 0.8333, 0.3968], ["Ga", 0.5, 0.3333, 0.3968], ["Ga", 0.6667, 0.6667, 0.3968], ["Ga", 0.8333, 1.0, 0.3968], ["Ga", 0.6667, 0.1667, 0.3968], ["Ga", 0.8333, 0.5, 0.3968], ["Ga", 0.0, 0.8333, 0.3968], ["Ga", 1.0, 0.3333, 0.3968], ["N", 0.0, 0.5, 0.3843], ["N", 0.1667, 0.8333, 0.3843], ["N", 0.0, 0.0, 0.3843], ["N", 0.1667, 0.3333, 0.3843], ["N", 0.3333, 0.6667, 0.3843], ["N", 0.3333, 0.1667, 0.3843], ["N", 0.5, 0.5, 0.3843], ["N", 0.6667, 0.8333, 0.3843], ["N", 0.5, 0.0, 0.3843], ["N", 0.6667, 0.3333, 0.3843], ["N", 0.8333, 0.6667, 0.3843], ["N", 0.8333, 0.1667, 0.3843], ["Ga", 0.0, 0.5, 0.346], ["Ga", 0.1667, 0.8333, 0.346], ["Ga", 0.0, 0.0, 0.346], ["Ga", 0.1667, 0.3333, 0.346], ["Ga", 0.3333, 0.6667, 0.346], ["Ga", 0.3333, 0.1667, 0.346], ["Ga", 0.5, 0.5, 0.346], ["Ga", 0.6667, 0.8333, 0.346], ["Ga", 0.5, 0.0, 0.346], ["Ga", 0.6667, 0.3333, 0.346], ["Ga", 0.8333, 0.6667, 0.346], ["Ga", 0.8333, 0.1667, 0.346], ["N", 0.1667, 0.6667, 0.3335], ["N", 0.3333, 1.0, 0.3335], ["N", 0.1667, 0.1667, 0.3335], ["N", 0.3333, 0.5, 0.3335], ["N", 0.5, 0.8333, 0.3335], ["N", 0.5, 0.3333, 0.3335], ["N", 0.6667, 0.6667, 0.3335], ["N", 0.8333, 1.0, 0.3335], ["N", 0.6667, 0.1667, 0.3335], ["N", 0.8333, 0.5, 0.3335], ["N", 0.0, 0.8333, 0.3335], ["N", 1.0, 0.3333, 0.3335], ["H", 0.3333, 1.0, 0.3135], ["H", 0.1667, 0.1667, 0.3135], ["H", 0.3333, 0.5, 0.3135], ["H", 0.5, 0.8333, 0.3135], ["H", 0.6667, 0.6667, 0.3135], ["H", 0.6667, 0.1667, 0.3135], ["H", 0.8333, 0.5, 0.3135], ["H", 0.0, 0.8333, 0.3135], ["H", 1.0, 0.3333, 0.3135], ["Ga", 0.9946, 0.5006, 0.9986], ["Ga", 0.1736, 0.8421, 0.9992], ["Ga", 0.996, 0.996, 0.0059], ["Ga", 0.1734, 0.3347, 0.9986], ["Ga", 0.3249, 0.6591, 0.9988], ["Ga", 0.3348, 0.1686, 0.0081], ["Ga", 0.5041, 0.5038, 0.9976], ["Ga", 0.6599, 0.8258, 0.9973], ["Ga", 0.5052, 0.9936, 0.0005], ["Ga", 0.6582, 0.3233, 0.999], ["Ga", 0.8304, 0.6661, 0.9975], ["Ga", 0.8405, 0.1732, 0.0003], ["N", 0.1622, 0.6697, 0.0118], ["N", 0.3404, 0.0033, 0.0133], ["N", 0.164, 0.1635, 0.0135], ["N", 0.3366, 0.4991, 0.0122], ["N", 0.4955, 0.8236, 0.0127], ["N", 0.4999, 0.3366, 0.0133], ["N", 0.6689, 0.6682, 0.012], ["N", 0.8293, 0.997, 0.012], ["N", 0.6688, 0.1635, 0.013], ["N", 0.825, 0.4959, 0.0114], ["N", 0.0015, 0.8319, 0.0124], ["N", 0.0087, 0.3406, 0.0123], ["Ga", 0.166, 0.6662, 0.05], ["Ga", 0.3344, 0.9981, 0.0517], ["Ga", 0.1655, 0.168, 0.0523], ["Ga", 0.3347, 0.5007, 0.05], ["Ga", 0.4993, 0.8307, 0.0503], ["Ga", 0.5032, 0.3374, 0.0514], ["Ga", 0.6671, 0.6672, 0.0498], ["Ga", 0.8298, 0.9989, 0.0508], ["Ga", 0.6669, 0.1666, 0.0507], ["Ga", 0.8323, 0.4997, 0.0497], ["Ga", 0.9996, 0.8306, 0.0509], ["Ga", 0.0018, 0.3355, 0.0502], ["N", 0.0, 0.5, 0.0634], ["N", 0.1667, 0.8333, 0.0634], ["N", 0.0, 0.0, 0.0634], ["N", 0.1667, 0.3333, 0.0634], ["N", 0.3333, 0.6667, 0.0634], ["N", 0.3333, 0.1667, 0.0634], ["N", 0.5, 0.5, 0.0634], ["N", 0.6667, 0.8333, 0.0634], ["N", 0.5, 0.0, 0.0634], ["N", 0.6667, 0.3333, 0.0634], ["N", 0.8333, 0.6667, 0.0634], ["N", 0.8333, 0.1667, 0.0634], ["Ga", 0.0, 0.5, 0.1017], ["Ga", 0.1667, 0.8333, 0.1017], ["Ga", 0.0, 0.0, 0.1017], ["Ga", 0.1667, 0.3333, 0.1017], ["Ga", 0.3333, 0.6667, 0.1017], ["Ga", 0.3333, 0.1667, 0.1017], ["Ga", 0.5, 0.5, 0.1017], ["Ga", 0.6667, 0.8333, 0.1017], ["Ga", 0.5, 0.0, 0.1017], ["Ga", 0.6667, 0.3333, 0.1017], ["Ga", 0.8333, 0.6667, 0.1017], ["Ga", 0.8333, 0.1667, 0.1017], ["N", 0.1667, 0.6667, 0.1143], ["N", 0.3333, 1.0, 0.1143], ["N", 0.1667, 0.1667, 0.1143], ["N", 0.3333, 0.5, 0.1143], ["N", 0.5, 0.8333, 0.1143], ["N", 0.5, 0.3333, 0.1143], ["N", 0.6667, 0.6667, 0.1143], ["N", 0.8333, 1.0, 0.1143], ["N", 0.6667, 0.1667, 0.1143], ["N", 0.8333, 0.5, 0.1143], ["N", 0.0, 0.8333, 0.1143], ["N", 1.0, 0.3333, 0.1143], ["Ga", 0.1667, 0.6667, 0.1526], ["Ga", 0.3333, 1.0, 0.1526], ["Ga", 0.1667, 0.1667, 0.1526], ["Ga", 0.3333, 0.5, 0.1526], ["Ga", 0.5, 0.8333, 0.1526], ["Ga", 0.5, 0.3333, 0.1526], ["Ga", 0.6667, 0.6667, 0.1526], ["Ga", 0.8333, 1.0, 0.1526], ["Ga", 0.6667, 0.1667, 0.1526], ["Ga", 0.8333, 0.5, 0.1526], ["Ga", 0.0, 0.8333, 0.1526], ["Ga", 1.0, 0.3333, 0.1526], ["N", 0.0, 0.5, 0.1651], ["N", 0.1667, 0.8333, 0.1651], ["N", 0.0, 0.0, 0.1651], ["N", 0.1667, 0.3333, 0.1651], ["N", 0.3333, 0.6667, 0.1651], ["N", 0.3333, 0.1667, 0.1651], ["N", 0.5, 0.5, 0.1651], ["N", 0.6667, 0.8333, 0.1651], ["N", 0.5, 0.0, 0.1651], ["N", 0.6667, 0.3333, 0.1651], ["N", 0.8333, 0.6667, 0.1651], ["N", 0.8333, 0.1667, 0.1651], ["Ga", 0.0, 0.5, 0.2034], ["Ga", 0.1667, 0.8333, 0.2034], ["Ga", 0.0, 0.0, 0.2034], ["Ga", 0.1667, 0.3333, 0.2034], ["Ga", 0.3333, 0.6667, 0.2034], ["Ga", 0.3333, 0.1667, 0.2034], ["Ga", 0.5, 0.5, 0.2034], ["Ga", 0.6667, 0.8333, 0.2034], ["Ga", 0.5, 0.0, 0.2034], ["Ga", 0.6667, 0.3333, 0.2034], ["Ga", 0.8333, 0.6667, 0.2034], ["Ga", 0.8333, 0.1667, 0.2034], ["N", 0.1667, 0.6667, 0.216], ["N", 0.3333, 1.0, 0.216], ["N", 0.1667, 0.1667, 0.216], ["N", 0.3333, 0.5, 0.216], ["N", 0.5, 0.8333, 0.216], ["N", 0.5, 0.3333, 0.216], ["N", 0.6667, 0.6667, 0.216], ["N", 0.8333, 1.0, 0.216], ["N", 0.6667, 0.1667, 0.216], ["N", 0.8333, 0.5, 0.216], ["N", 0.0, 0.8333, 0.216], ["N", 1.0, 0.3333, 0.216], ["H", 0.3333, 1.0, 0.2359], ["H", 0.1667, 0.1667, 0.2359], ["H", 0.3333, 0.5, 0.2359], ["H", 0.5, 0.8333, 0.2359], ["H", 0.6667, 0.6667, 0.2359], ["H", 0.6667, 0.1667, 0.2359], ["H", 0.8333, 0.5, 0.2359], ["H", 0.0, 0.8333, 0.2359], ["H", 1.0, 0.3333, 0.2359], ["Ca", 0.0576, 0.2959, 0.6075], ["La", 0.9174, 0.7248, 0.7833], ["La", 0.7428, 0.5015, 0.8723], ["O", 0.7708, 0.621, 0.6944], ["Ca", 0.6295, 0.0325, 0.7809], ["O", 0.3406, 0.302, 0.6648], ["La", 0.2663, 0.3753, 0.7581], ["Ca", 0.9429, 0.1038, 0.8137], ["Ca", 0.7826, 0.8311, 0.8381], ["La", 0.259, 0.4803, 0.6777], ["O", 0.8593, 0.6158, 0.91], ["O", 0.1366, 0.9235, 0.7012], ["O", 0.0226, 0.054, 0.5874], ["O", 0.1162, 0.5847, 0.6662], ["O", 0.5138, 0.3068, 0.714], ["O", 0.9861, 0.3179, 0.806], ["La", 0.2456, 0.8167, 0.6818], ["O", 0.9464, 0.4995, 0.845], ["O", 0.3351, 0.2923, 0.7973], ["O", 0.1903, 0.6646, 0.9097], ["O", 0.4942, 0.9607, 0.9655], ["O", 0.4459, 0.4726, 0.5849], ["O", 0.1671, 0.5125, 0.7708], ["O", 0.893, 0.8456, 0.6295], ["La", 0.265, 0.1638, 0.7053], ["O", 0.4962, 0.9744, 0.6945], ["Ca", 0.9011, 0.16, 0.7129], ["O", 0.2608, 0.5238, 0.8463], ["La", 0.5844, 0.4052, 0.8022], ["O", 0.1639, 0.7928, 0.7843], ["O", 0.8184, 0.9726, 0.9121], ["O", 0.667, 0.3966, 0.584], ["O", 0.8532, 0.6966, 0.9623], ["La", 0.4684, 0.317, 0.6139], ["Ca", 0.6249, 0.7436, 0.7781], ["O", 0.8978, 0.1295, 0.8569], ["Ca", 0.2694, 0.3239, 0.8365], ["O", 0.1933, 0.3071, 0.9643], ["La", 0.5802, 0.4376, 0.6737], ["O", 0.4775, 0.6236, 0.9121], ["La", 0.4264, 0.1857, 0.8773], ["Ca", 0.7494, 0.4043, 0.9353], ["O", 0.6123, 0.2671, 0.6416], ["Ca", 0.7767, 0.2994, 0.605], ["O", 0.8822, 0.2358, 0.6378], ["O", 0.5238, 0.0292, 0.9125], ["O", 0.7199, 0.9383, 0.8068], ["Ca", 0.6117, 0.1708, 0.7201], ["O", 0.8657, 0.1882, 0.9657], ["O", 0.3039, 0.6789, 0.7108], ["Ca", 0.7353, 0.127, 0.8885], ["Ca", 0.7303, 0.7782, 0.6618], ["Ca", 0.6663, 0.5275, 0.7352], ["O", 0.5975, 0.2684, 0.9654], ["Ca", 0.9097, 0.832, 0.7123], ["O", 0.1523, 0.2971, 0.7125], ["Ca", 0.7055, 0.0292, 0.9439], ["O", 0.3205, 0.1279, 0.5883], ["O", 0.6166, 0.5652, 0.6321], ["O", 0.199, 0.8943, 0.9644], ["O", 0.6228, 0.8766, 0.6382], ["O", 0.2556, 0.8747, 0.6376], ["Ca", 0.8906, 0.4225, 0.6639], ["O", 0.3402, 0.7228, 0.5859], ["Ca", 0.8013, 0.2638, 0.8336], ["Ca", 0.0371, 0.3552, 0.9443], ["O", 0.5007, 0.6158, 0.6823], ["O", 0.2713, 0.1385, 0.9139], ["La", 0.0511, 0.1065, 0.8917], ["O", 0.7029, 0.6932, 0.8718], ["La", 0.0459, 0.701, 0.9397], ["O", 0.2048, 0.131, 0.8577], ["O", 0.4922, 0.4, 0.8491], ["O", 0.494, 0.5326, 0.7576], ["La", 0.5461, 0.8015, 0.7132], ["O", 0.8909, 0.5331, 0.6269], ["O", 0.6518, 0.8239, 0.9614], ["O", 0.7173, 0.6491, 0.81], ["O", 0.5275, 0.5049, 0.9626], ["O", 0.2781, 0.6222, 0.9642], ["O", 0.6559, 0.2362, 0.7988], ["La", 0.0773, 0.4761, 0.8832], ["La", 0.1299, 0.6288, 0.6189], ["La", 0.3668, 0.3885, 0.9317], ["O", 0.8593, 0.1759, 0.584], ["La", 0.2338, 0.0437, 0.7892], ["O", 0.0192, 0.9551, 0.804], ["Ca", 0.3608, 0.9381, 0.599], ["O", 0.5002, 0.8365, 0.7576], ["O", 0.8797, 0.3345, 0.9091], ["Ca", 0.1126, 0.9643, 0.6152], ["La", 0.1308, 0.5545, 0.8143], ["O", 0.9641, 0.4964, 0.9629], ["O", 0.5673, 0.0626, 0.5849], ["O", 0.5627, 0.3729, 0.9063], ["O", 0.2186, 0.1315, 0.7513], ["Ca", 0.4742, 0.5807, 0.8697], ["Ca", 0.8056, 0.9821, 0.6078], ["La", 0.7217, 0.7274, 0.9265], ["La", 0.6538, 0.0839, 0.6578], ["O", 0.7808, 0.2436, 0.6919], ["Ca", 0.2665, 0.721, 0.753], ["O", 0.6527, 0.2457, 0.8638], ["La", 0.8062, 0.6482, 0.6048], ["O", 0.1119, 0.8036, 0.5865], ["O", 0.7992, 0.7612, 0.7506], ["O", 0.1563, 0.3386, 0.904], ["O", 0.7896, 0.9366, 0.6965], ["O", 0.0176, 0.4631, 0.5851], ["O", 0.7832, 0.4937, 0.7685], ["Ca", 0.8715, 0.3508, 0.771], ["O", 0.6799, 0.7881, 0.5843], ["La", 0.4749, 0.6607, 0.6137], ["La", 0.4093, 0.0871, 0.9439], ["La", 0.4045, 0.7621, 0.9326], ["O", 0.7702, 0.1596, 0.7475], ["O", 0.2454, 0.4923, 0.629]]}, "definitions": "The barrier for holes is the channel's valence edge less the insulator's, and that for electrons is the insulator's conduction edge less the channel's. By our own rule, the glass's valence edge passes over one filled level for every 20 anions, which in oxides usually puts it 0.2 to 0.7 eV under the highest, and with nitrogen can put it further. Its conduction edge passes over up to as many empty levels that are spread over fewer than ten atoms.", "run_times": ["r²SCAN and HSE06 on the channel's crystal (4 atoms): 11 s on 16 vCPUs (Intel Xeon).", "melt, quench and vibrations of the glass with PET-MAD, 6 runs (99 atoms): 1,906 to 2,664 s each on 4 vCPUs (AMD EPYC).", "r²SCAN relaxation of the glass in the DFT code, 6 runs (99 atoms): 201 to 595 s each on 16 vCPUs (AMD EPYC).", "levels of the glass in the DFT code, once with HSE06 and twice with dielectric-dependent PBE0, 6 runs (99 atoms): 333 to 953 s each on 16 vCPUs (AMD EPYC, Intel Xeon).", "melt and quench of the insulator on the channel with PET-MAD, 10 runs (285 atoms): 724 to 1,442 s each on 16 vCPUs (AMD EPYC, Intel Xeon).", "r²SCAN relaxation of the stack in the DFT code, 10 runs (375 atoms): 746 to 1,560 s each on 16 vCPUs (AMD EPYC, Intel Xeon)."]}